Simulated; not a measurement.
{"formula": "Y8Te4SeS3", "space_group": "R-3m", "property": "plasma frequency and Fermi velocity", "method": {"name": "r²SCAN+rVV10", "program": "The DFT code and BoltzTraP2 26.3.1", "known_error": "In our tests on 28 metals, its plasma frequencies missed the measured ones by 13% in the median and were mostly too high, most of all in the magnets Fe and FeSn, at 1.7 and 2.6 times the measured."}, "notes": ["BoltzTraP2 interpolated the bands from 1024 irreducible k-points. The sums over the Fermi surface are at 300 K, without spin–orbit coupling. The plasma frequency is Drude's, unscreened. All electrons are taken to have one mean free path λ, which isn't calculated. Correlations that make electrons heavier are left out."], "structure": {"cell": {"a": 8.201, "c": 20.742}, "sites": [["Y", "6c", 0, 0, 0.2342], ["Y", "18h", 0.1617, 0.8383, 0.0981], ["Te", "3a", 0, 0, 0], ["Te", "9e", 0.5, 0, 0], ["Se", "3b", 0, 0, 0.5], ["S", "9d", 0.5, 0, 0.5]], "relaxed_in": "r²SCAN+rVV10", "starting_structure": "a calculated one from the Alexandria database"}, "values": {"plasma_frequency_eV": 2.25, "rms_fermi_velocity_1e5_m_per_s": 4.02, "resistivity_times_mean_free_path_1e-16_ohm_m2": 43.0, "lowest_plasma_frequency_eV": 1.28, "highest_plasma_frequency_eV": 2.6, "resistivity_times_mean_free_path_along_best_axis_1e-16_ohm_m2": 33.1, "resistivity_times_mean_free_path_along_worst_axis_1e-16_ohm_m2": 108}, "ground_state": {"method": "r²SCAN+rVV10", "program": "dft", "energy_above_hull_meV_per_atom": 40, "magnetic_order": "none"}, "notes_on_the_results": {"notes": ["The plasma frequency is 2.60 eV in the ab plane and 1.28 along c, with a root mean square of 2.25. On their own k-mesh, these sums have 0.30 states per eV and atom at the Fermi level.", "The resistivity times λ is 33.1 × 10⁻¹⁶ Ω m² in the ab plane and 108 along c, with a harmonic mean of 43.0."]}, "run_times": {"this_property": ["r²SCAN+rVV10 single point with band energies, 9 runs (16 atoms, 5×5×5 k-mesh): from 11 s (bands at 65 k-points) to 76 s (bands at 1,024 k-points) on 16 vCPUs, summing to 4.8 min.", "BoltzTraP2, band interpolation and Boltzmann transport, 5 runs (16 atoms, 5 bands): from 2 s (32 irreducible k-points) to 7 s (1,024 irreducible k-points) on 4 vCPUs (Intel Xeon), summing to 16 s.", "Together these used 77 vCPU-minutes."]}}